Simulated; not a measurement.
{"material": "amorphous SiO₂/largely crystalline HfO₂ with an oxide layer of 75% Sc and 25% Mo", "family": "dipole layers between amorphous silica and largely crystalline hafnia", "design": {"dopant": "Sc", "codopant": "Mo", "share": 25}, "added_cations_1e14_per_cm2": {"Mo": 1.81, "Sc": 5.44}, "method": "Learned potentials made this structure. NEP89 quenched the two films, and PET-MAD relaxed them, and then, with every mass set to 25 u, melted the middle of the stack at 5000 K, held it at 3200 K for 4.5 ps, cooled it to 1400 K in 9 ps and then to 100 K, and relaxed it. r²SCAN at 500 eV (PAW, Γ point, dipole correction) then relaxed it for up to 12 steps, towards 0.12 eV/Å. Atoms tagged 0 stayed where the potentials put them, and those tagged 2 moved as one body. The undoped stacks' and crystalline oxides' values were calculated beforehand in the DFT code, with the same PAW files. A threshold shift is the vacuum step of a blank, which is the same stack with a layer of HfO₂, less this stack's.", "check_against_measurements": "This method missed its check: for six elements, differences between mean shifts were 0.32 V off, where 0.25 was allowed and predicting no change gives 0.44. That supports a large change's direction, and not its size. The other quantities are unchecked. No measured shift was compared for Mo. Measured with Sc alone, in other stacks: −0.05 V for a whole film of its oxide, with fixed charge taken out (Adachi et al., ECS Transactions 11(4), 157, 2007).", "limits": "There is no silicon channel, gate metal or fixed charge, and the layer was put at the interface by hand. The potentials have no explicit long-range electrostatics. PET-MAD's energies favour large dipoles more than r²SCAN's do, so it probably exaggerates differences between layers. The slab's free faces can set its gap. The melt's height is fixed by an assumed volume for each oxide, which the added thickness mostly repeats.", "note": "This is one small glass. Its step scatters from glass to glass by 0.6 to 1.2 V, depending on the layer, so only the mean of many is a prediction. A state's shares are as the DFT code divides it among the atoms, and another division would give other shares.", "zero_of_the_shifts": "The blank only adds HfO₂ to HfO₂, which should shift nothing, yet its vacuum step lies 0.26 ± 0.05 V from that of the stack with no layer, for an unknown cause. So the zero of these shifts is unsure by about that much, and those from the blank were mostly more negative than the measured ones. This layer's mean shift is negative from the blank and positive from the stack with no layer, so the calculation doesn't show which way it moves a threshold.", "threshold_shift_of_all_cells_V": {"mean": -0.052, "standard_error": 0.078, "cells": 125, "mean_from_the_stack_with_no_layer": 0.204}, "r2SCAN": {"vacuum_step_hafnia_less_silica_eV": -0.123, "slab_gap_eV": 1.469, "highest_filled_state_shares": {"O": 0.94, "Si": 0.0, "Hf": 0.06, "Mo": 0.0, "Sc": 0.0}, "lowest_empty_state_shares": {"O": 0.39, "Si": 0.01, "Hf": 0.0, "Mo": 0.56, "Sc": 0.04}, "threshold_shift_V": -0.331, "largest_force_left_eV_per_angstrom": 0.09, "dopants": {"Mo": {"effective_coordination_number": 4.29, "oxygen_bond_angstrom": 1.796, "share_of_its_oxygens_on_Si": 0.33, "share_of_its_oxygens_on_Hf": 0.22}, "Sc": {"effective_coordination_number": 5.12, "oxygen_bond_angstrom": 2.081, "share_of_its_oxygens_on_Si": 0.23, "share_of_its_oxygens_on_Hf": 0.69}}, "Si_O_Si_bridges": 41, "oxygens_on_one_Si": 14, "O_O_bonds": 0}, "structure_from_the_learned_potentials": {"cell_angstrom": [10.5, 10.5, 30.0], "elements": "O O Si Si Si O O O Si O O Si O O Si O Si O Si Si O O O O O Si O Si O O O O Si O Si Si O O Si O O O O Si O O O O O O Si O O Si O O O O O O Si O Si O Si Si O O O Si Si O O O O O O O Hf O O Hf O Hf O Hf Hf O Hf O Hf Hf O O Hf O O O Hf O O O O O O Hf O O Hf O O Hf O O Hf O Hf O Hf O Hf Hf Hf O Hf O Hf O O O Hf O O O O O O O O O Hf O O Hf O O O O O O Mo Sc O Mo O O Sc O O O Sc Sc Sc O O Sc O", "tags": "11100011100110011011101000011110000000100010011110101111001111101011100022111121112122111221121122212221122111211111211112212211121212112211111211111111111111111111111", "positions_angstrom": [[7.13, 10.003, 16.201], [0.89, 2.218, 10.247], [0.699, 6.519, 11.325], [5.177, 0.056, 7.096], [10.236, 8.836, 7.482], [8.065, 0.122, 8.795], [4.722, 2.327, 14.69], [1.624, 10.22, 10.512], [6.808, 2.644, 11.175], [1.141, 4.42, 7.875], [4.697, 5.555, 5.915], [3.183, 2.573, 15.21], [5.156, 9.126, 10.826], [2.021, 5.082, 5.511], [1.091, 3.98, 6.309], [1.102, 8.031, 11.847], [6.046, 8.831, 15.998], [6.965, 6.523, 7.059], [9.031, 9.949, 9.897], [4.871, 4.84, 9.716], [1.173, 6.297, 9.767], [5.476, 10.496, 8.659], [7.95, 6.789, 9.421], [4.266, 1.364, 6.697], [8.49, 2.088, 7.066], [3.159, 6.142, 6.041], [2.283, 10.496, 5.725], [5.097, 0.191, 10.212], [10.112, 2.538, 12.519], [2.817, 2.017, 16.695], [4.96, 6.401, 10.212], [9.384, 10.019, 6.686], [2.674, 8.983, 6.239], [4.204, 9.258, 6.817], [2.622, 1.268, 6.709], [8.585, 3.684, 6.722], [8.774, 4.814, 7.903], [2.877, 6.382, 7.628], [2.098, 1.124, 9.868], [6.706, 0.15, 6.49], [2.934, 7.616, 5.357], [1.292, 8.655, 7.071], [0.751, 10.278, 13.096], [8.154, 0.487, 7.217], [1.854, 2.555, 6.131], [8.406, 8.874, 10.906], [3.246, 4.617, 9.543], [2.223, 8.932, 14.918], [5.782, 3.763, 10.553], [9.471, 7.399, 7.289], [5.651, 3.396, 13.832], [7.084, 4.106, 6.132], [6.84, 7.149, 11.782], [9.864, 2.128, 11.003], [6.242, 1.134, 10.872], [4.254, 7.244, 12.543], [10.009, 3.853, 5.876], [5.543, 4.683, 8.279], [3.136, 9.517, 12.573], [9.56, 6.479, 11.406], [8.228, 7.274, 10.925], [4.643, 4.271, 12.93], [1.594, 9.554, 11.94], [2.164, 1.002, 8.269], [5.32, 7.546, 11.294], [2.068, 5.464, 8.692], [2.122, 1.913, 14.181], [3.691, 1.081, 10.358], [8.376, 2.808, 10.621], [8.352, 6.4, 7.921], [6.032, 5.204, 6.805], [10.206, 9.215, 9.062], [9.483, 3.406, 22.998], [1.977, 10.267, 22.379], [2.01, 1.792, 20.697], [5.049, 9.17, 17.257], [4.507, 1.28, 20.947], [9.705, 7.172, 14.051], [3.42, 8.667, 22.828], [5.156, 3.606, 19.88], [7.089, 0.883, 20.111], [9.072, 5.03, 19.267], [10.061, 8.751, 24.643], [6.02, 3.831, 21.891], [2.008, 1.672, 24.304], [3.188, 1.631, 22.641], [0.19, 1.591, 14.1], [7.626, 4.256, 20.687], [6.494, 10.487, 18.228], [4.237, 3.449, 22.794], [8.794, 1.488, 22.794], [1.667, 10.245, 20.316], [0.078, 9.037, 19.896], [6.918, 4.823, 23.539], [6.028, 0.076, 21.759], [5.017, 5.699, 21.667], [9.874, 7.101, 22.757], [7.32, 7.814, 24.569], [6.045, 6.687, 23.618], [3.011, 10.406, 18.827], [9.988, 10.242, 22.503], [1.612, 3.623, 22.505], [2.088, 8.719, 24.458], [6.804, 2.076, 22.391], [10.245, 8.832, 16.621], [0.734, 6.993, 24.218], [1.831, 6.883, 22.519], [5.506, 1.68, 18.073], [4.105, 5.278, 19.433], [2.613, 5.135, 20.748], [2.0, 5.098, 24.527], [3.905, 8.508, 18.902], [8.212, 1.341, 18.07], [9.562, 0.555, 10.901], [6.571, 5.355, 16.553], [10.413, 1.913, 16.139], [8.827, 5.311, 22.759], [8.305, 9.385, 18.37], [1.16, 3.758, 20.501], [2.5, 3.551, 18.78], [9.818, 7.941, 18.404], [3.131, 5.244, 22.819], [0.62, 3.455, 24.199], [3.558, 6.786, 14.828], [8.49, 8.61, 23.164], [10.003, 1.49, 24.486], [6.73, 7.668, 20.488], [10.379, 3.473, 18.82], [8.673, 5.941, 16.396], [7.487, 10.404, 23.162], [1.023, 2.238, 17.71], [10.024, 5.281, 24.539], [10.084, 4.987, 21.03], [5.504, 8.459, 22.381], [7.516, 6.852, 22.14], [4.723, 5.059, 17.353], [4.049, 6.834, 23.879], [4.415, 0.091, 23.066], [2.897, 4.208, 15.144], [9.545, 1.769, 20.94], [9.056, 0.188, 19.891], [3.04, 8.671, 20.739], [5.158, 9.213, 14.63], [0.795, 10.34, 24.092], [8.156, 6.901, 19.272], [0.04, 6.166, 18.533], [7.531, 4.308, 17.989], [9.947, 4.191, 14.519], [1.476, 5.529, 12.315], [5.638, 9.376, 19.808], [3.645, 8.477, 13.999], [6.962, 2.754, 19.084], [6.4, 7.29, 15.981], [9.952, 5.775, 15.171], [2.955, 6.851, 18.232], [9.459, 0.04, 14.71], [9.144, 0.15, 16.681], [7.973, 9.174, 21.052], [1.024, 6.1, 15.91], [6.435, 4.296, 14.95], [3.85, 1.934, 19.19], [2.97, 5.762, 16.521], [3.144, 5.327, 13.346], [0.347, 0.661, 18.681], [6.755, 2.764, 12.809], [0.065, 8.906, 14.62], [5.256, 6.932, 19.304]]}, "structure_after_r2SCAN": {"cell_angstrom": [10.5, 10.5, 30.0], "elements": "O O Si Si Si O O O Si O O Si O O Si O Si O Si Si O O O O O Si O Si O O O O Si O Si Si O O Si O O O O Si O O O O O O Si O O Si O O O O O O Si O Si O Si Si O O O Si Si O O O O O O O Hf O O Hf O Hf O Hf Hf O Hf O Hf Hf O O Hf O O O Hf O O O O O O Hf O O Hf O O Hf O O Hf O Hf O Hf O Hf Hf Hf O Hf O Hf O O O Hf O O O O O O O O O Hf O O Hf O O O O O O Mo Sc O Mo O O Sc O O O Sc Sc Sc O O Sc O", "tags": "11100011100110011011101000011110000000100010011110101111001111101011100022111121112122111221121122212221122111211111211112212211121212112211111211111111111111111111111", "positions_angstrom": [[7.216, 10.273, 16.291], [0.893, 2.265, 10.199], [0.752, 6.613, 11.35], [5.177, 0.056, 7.096], [10.236, 8.836, 7.482], [8.065, 0.122, 8.795], [4.812, 2.483, 14.76], [1.652, 10.297, 10.544], [6.811, 2.686, 11.197], [1.141, 4.42, 7.875], [4.697, 5.555, 5.915], [3.288, 2.775, 15.3], [5.178, 9.161, 10.833], [2.021, 5.082, 5.511], [1.091, 3.98, 6.309], [1.135, 8.145, 11.791], [6.128, 9.096, 16.125], [6.965, 6.523, 7.059], [9.047, 9.973, 9.899], [4.873, 4.866, 9.726], [1.2, 6.301, 9.787], [5.476, 10.496, 8.659], [7.982, 6.792, 9.427], [4.266, 1.364, 6.697], [8.49, 2.088, 7.066], [3.159, 6.142, 6.041], [2.283, 10.496, 5.725], [5.111, 0.227, 10.216], [10.161, 2.621, 12.467], [2.917, 2.282, 16.801], [4.94, 6.424, 10.252], [9.384, 10.019, 6.686], [2.674, 8.983, 6.239], [4.204, 9.258, 6.817], [2.622, 1.268, 6.709], [8.585, 3.684, 6.722], [8.774, 4.814, 7.903], [2.877, 6.382, 7.628], [2.117, 1.178, 9.865], [6.706, 0.15, 6.49], [2.934, 7.616, 5.357], [1.292, 8.655, 7.071], [0.82, 10.433, 13.135], [8.154, 0.487, 7.217], [1.854, 2.555, 6.131], [8.411, 8.905, 10.904], [3.253, 4.622, 9.527], [2.294, 9.088, 14.973], [5.776, 3.793, 10.566], [9.471, 7.399, 7.289], [5.724, 3.543, 13.878], [7.084, 4.106, 6.132], [6.868, 7.166, 11.778], [9.876, 2.168, 10.982], [6.251, 1.173, 10.885], [4.335, 7.355, 12.622], [10.009, 3.853, 5.876], [5.543, 4.683, 8.279], [3.175, 9.602, 12.62], [9.606, 6.544, 11.431], [8.26, 7.302, 10.928], [4.72, 4.427, 12.978], [1.626, 9.656, 11.988], [2.164, 1.002, 8.269], [5.344, 7.586, 11.317], [2.068, 5.464, 8.692], [2.213, 2.118, 14.274], [3.716, 1.137, 10.336], [8.372, 2.832, 10.619], [8.352, 6.4, 7.921], [6.032, 5.204, 6.805], [10.206, 9.215, 9.062], [9.754, 3.787, 23.161], [2.248, 10.647, 22.542], [2.24, 2.174, 20.848], [5.167, 9.46, 17.397], [4.739, 1.66, 21.11], [10.048, 7.335, 14.071], [3.69, 9.048, 22.991], [5.356, 3.967, 20.031], [7.267, 1.273, 20.192], [9.255, 5.406, 19.401], [10.332, 9.131, 24.806], [6.284, 4.215, 22.054], [2.279, 2.052, 24.467], [3.46, 2.011, 22.804], [0.266, 1.934, 14.179], [7.844, 4.599, 20.795], [6.619, 10.83, 18.332], [4.508, 3.829, 22.957], [9.065, 1.868, 22.956], [1.839, 10.612, 20.515], [0.253, 9.416, 20.026], [7.189, 5.203, 23.701], [6.302, 0.473, 21.918], [5.321, 6.092, 21.888], [10.145, 7.481, 22.92], [7.591, 8.194, 24.732], [6.316, 7.067, 23.78], [3.179, 10.745, 19.023], [10.259, 10.622, 22.666], [1.883, 4.003, 22.667], [2.36, 9.099, 24.621], [7.071, 2.445, 22.524], [10.334, 9.18, 16.707], [1.005, 7.374, 24.381], [2.102, 7.263, 22.682], [5.63, 2.024, 18.212], [4.305, 5.607, 19.52], [2.878, 5.483, 20.898], [2.271, 5.478, 24.69], [4.067, 8.833, 19.079], [8.316, 1.721, 18.109], [9.581, 0.592, 10.884], [6.718, 5.578, 16.554], [10.528, 2.201, 16.258], [9.098, 5.691, 22.922], [8.461, 9.787, 18.474], [1.39, 4.138, 20.654], [2.689, 3.935, 18.88], [9.958, 8.347, 18.544], [3.402, 5.624, 22.982], [0.89, 3.836, 24.361], [3.65, 6.964, 14.926], [8.761, 8.99, 23.327], [10.274, 1.87, 24.649], [6.901, 8.042, 20.682], [10.573, 3.864, 18.96], [8.797, 5.958, 16.142], [7.758, 10.784, 23.325], [1.143, 2.596, 17.811], [10.295, 5.661, 24.702], [10.317, 5.381, 21.144], [5.775, 8.839, 22.544], [7.791, 7.244, 22.295], [4.907, 5.349, 17.436], [4.32, 7.214, 24.042], [4.686, 0.471, 23.229], [3.062, 4.417, 15.241], [9.77, 2.109, 21.086], [9.22, 0.6, 19.982], [3.234, 9.025, 20.913], [5.207, 9.394, 14.749], [1.066, 10.72, 24.255], [8.345, 7.301, 19.447], [0.125, 6.549, 18.506], [7.689, 4.725, 18.092], [10.32, 4.238, 14.443], [1.554, 5.691, 12.39], [5.812, 9.733, 19.932], [3.721, 8.626, 14.076], [7.1, 3.13, 19.161], [6.547, 7.559, 16.126], [10.2, 5.856, 15.095], [3.154, 7.156, 18.329], [9.565, 0.373, 14.772], [9.228, 0.502, 16.732], [8.143, 9.593, 21.184], [1.146, 6.16, 16.043], [6.522, 4.459, 14.975], [4.002, 2.274, 19.375], [3.106, 5.962, 16.68], [3.241, 5.494, 13.432], [0.522, 1.06, 18.842], [6.775, 2.848, 12.829], [0.133, 9.186, 14.71], [5.416, 7.276, 19.504]]}, "run_times": ["melt and quench of 2 cells with the learned potential PET-MAD, 64 runs (167 atoms): 2,486 to 5,265 s each on 4 vCPUs (AMD EPYC, Intel Xeon).", "r²SCAN relaxation, 127 runs (167 atoms): 100 to 968 s each on 16 vCPUs (AMD EPYC, Intel Xeon).", "HSE06 single point, 4 runs (167 atoms): 435 to 449 s each on 16 vCPUs (AMD EPYC)."]}